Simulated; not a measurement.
{"formula": "MnAu6Al", "space_group": "I4/mmm", "property": "relaxed structure and formation energy", "method": {"name": "r²SCAN", "program": "dft", "known_error": "On magnetic metals in our tests, it missed measured formation enthalpies by 0.08 eV per atom and volumes by 2% on average. Its competing phases and elements may have used any of our builds. Put on one zero, their energies agreed within 0.13 meV per atom in nine of ten, but about one magnetic run in fifty ended in another state."}, "notes": ["The values with spin–orbit coupling rest on a further run, with no atom moved and the spins started along c. All the others leave it out.", "The hull is built from a list of measured and predicted phases of these elements, in the same method. Most of those were relaxed by a learned potential and then loosely by DFT, which in a few left the potential's cell as it was.", "In our tests the cohesive energies of 22 transition metals missed by 0.4 eV per atom on average, and a compound carries its elements' errors in proportion.", "The states at the Fermi level are averaged over about 0.1 eV.", "A label such as Au1 counts that element's sites, in the structure's order.", "The formation energy is relative to antiferromagnetic δ-Mn (lower in r²SCAN than its usual form), fcc Au and fcc Al.", "Our list of phases has no other structure of this formula, so none was compared.", "r²SCAN can give a metal moments that are too large, or that the real one lacks, and can choose the wrong order."], "structure": {"cell": {"a": 4.577, "c": 12.843}, "sites": [["Mn", "2a", 0, 0, 0], ["Au", "4e", 0, 0, 0.2495], ["Au", "8g", 0, 0.5, 0.1146], ["Al", "2b", 0, 0, 0.5]], "relaxed_in": "r²SCAN", "before_relaxation": {"source": "a calculated one from the Alexandria database", "space_group": "Fmmm", "cell": {"a": 6.324, "b": 6.83, "c": 12.756}, "sites": [["Mn", "4a", 0, 0, 0], ["Au", "8i", 0, 0, 0.2491], ["Au", "16j", 0.25, 0.25, 0.1144], ["Al", "4b", 0, 0, 0.5]]}}, "values": {"formation_energy_eV_per_atom": -0.217, "energy_above_hull_meV_per_atom": 28, "cohesive_energy_eV_per_atom": 3.64, "band_gap_eV": 0.0, "states_at_fermi_level_per_eV_per_atom": 0.28, "unenhanced_sommerfeld_coefficient_mJ_per_K2_per_mol_of_atoms": 0.66, "density_g_per_cm3": 15.6, "volume_Å3_per_atom": 16.82, "magnetic_order": "ferromagnetic", "kind_of_order_is_decided_in_this_method": true, "net_moment_μB_per_formula_unit": 4.17, "formation_energy_with_spin_orbit_eV_per_atom": -0.225, "band_gap_with_spin_orbit_eV": 0.0, "states_at_fermi_level_with_spin_orbit_per_eV_per_atom": 0.28, "dimensions_of_bonding": 3, "is_polar": false, "nearest_neighbours_Å": {"Au–Al": 2.72, "Mn–Au": 2.72, "Au–Au": 2.87}, "neighbours": {"Mn": "10 Au (8 at 2.72 and 2 at 3.20 Å)", "Au1": "12 Au (4 at 2.87, 4 at 2.88 and 4 at 3.24 Å), 1 Mn at 3.20 Å and 1 Al at 3.22 Å", "Au2": "2 Mn at 2.72 Å, 2 Al at 2.72 Å and 9 Au at 2.87 to 3.24 Å", "Al": "10 Au (8 at 2.72 and 2 at 3.22 Å)"}, "shortest_distances_of_other_pairs_Å": {"Mn–Al": 3.24}, "lowest_mixture_of_other_formulas": [{"formula": "MnAu4Al", "space_group": "C2/m", "share_of_atoms": 0.375, "formation_energy_eV_per_atom": -0.311, "structure_is_by_analogy": true}, {"formula": "Au4Al", "space_group": "P2_13", "share_of_atoms": 0.312, "formation_energy_eV_per_atom": -0.212, "structure_is_from": "the Materials Project"}, {"formula": "MnAu4", "space_group": "I4/m", "share_of_atoms": 0.312, "formation_energy_eV_per_atom": -0.199, "structure_is_from": "the Materials Project"}], "energy_above_that_mixture_meV_per_atom": 28}, "notes_on_the_results": {"notes": ["DFT reaches this structure both by itself and after a learned potential has taken the relaxation's first steps. No distortion of lower symmetry was looked for, except any that an order of spins or orbitals brings, so the crystal may be unstable against one.", "The crystal's relaxation began in space group Fmmm with 8 atoms in the primitive cell, and ended within 0.03 Å of the higher symmetry of space group I4/mmm."]}, "run_times": {"relaxation_and_ground_state": ["The learned potential PET-OMat, first guess at the structure, which DFT may not use (8 atoms): 12 s on 4 vCPUs (AMD EPYC).", "r²SCAN single point, 7 runs (8 atoms, spin-polarised): from 7 s (75 k-points) to 30 s (784 k-points) on 4 vCPUs (AMD EPYC), summing to 2.0 min.", "r²SCAN single point, 5 runs (spin-polarised): from 6 s (16 atoms, 196 k-points, light settings) to 67 s (32 atoms, 144 k-points, light settings) on 16 vCPUs (AMD EPYC), summing to 2.2 min.", "r²SCAN relaxation, 6 runs (spin-polarised): from 12 s (8 atoms, 288 k-points, 5 steps) to 42 s (16 atoms, 392 k-points, 7 steps) on 16 vCPUs, summing to 2.3 min.", "r²SCAN relaxation, 2 runs (16 atoms, 128 k-points, spin-polarised): 3.8 min (6 steps) and 8.3 min (11 steps) on 16 vCPUs (AMD EPYC).", "r²SCAN relaxation (16 atoms, 324 k-points, spin-polarised, 11 steps): 10 min on 32 vCPUs (AMD EPYC).", "r²SCAN single point with band energies (8 atoms, 784 k-points, bands at 153 k-points, spin-polarised): 20 s on 16 vCPUs (AMD EPYC).", "r²SCAN single point with density of states (8 atoms, 147 k-points, 1,176-point k-mesh for the density of states, spin-polarised): 12 s on 16 vCPUs (AMD EPYC).", "r²SCAN+SOC single point with density of states (8 atoms, 147 k-points, 1,176-point k-mesh for the density of states): 22 s on 16 vCPUs (AMD EPYC).", "Together these used 10 vCPU-hours."]}}